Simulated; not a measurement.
{"formula": "Pd2Si", "space_group": "P-62m", "property": "relaxed structure and ground state", "method": {"name": "r²SCAN+D3", "program": "dft", "in_general": "The crystal is relaxed with density functional theory in a plane-wave PAW code, using r²SCAN+D3, with spin. That is r²SCAN, a meta-GGA functional, with the D3(BJ) correction for dispersion forces. DFT starts from a learned potential's guess (PET-MAD or PET-OMat) where that lies near the starting structure, and from the starting structure too where the guess goes far. A few collinear magnetic orders are tried wherever a moment survives, and the relaxation keeps the starting symmetry unless such an order lowers it. All this is at 0 K, for perfectly ordered crystals, without zero-point energy, spin–orbit coupling or a Hubbard U. D3 adds an attraction between pairs of atoms, whose strength goes by their elements and their numbers of neighbours. It is used with Becke–Johnson damping and without its three-body term. D4 has one, but its pair terms differ too, since they depend on charges and have other fitted numbers. In the binding between layers, chains or molecules, that difference outweighed the triples in about half of 38 crystals that we compared. For some elements the pairs' strength can change abruptly with the number of neighbours, which put steps of up to 75 meV per atom in the energies of their measured crystals as we scaled the cells. Such steps turned up with Cr, Mn, Fe, Co, Ni, Ge, Mo, Tc, Ru, Pd, In, Sn, W, Re, Tl and Pb, though seldom with some of them."}, "notes": ["The dispersion term of r²SCAN+D3 can change abruptly with an atom's number of neighbours. As we scaled measured crystals' cells, this put steps of up to 2 meV per atom in the energies of some with Pd. We didn't check this crystal or its elements' references for such a step. One could make its cell and energy wrong."], "structure": {"cell": {"a": 6.446, "c": 3.468}, "sites": [["Pd", "3f", 0.3938, 0, 0], ["Pd", "3g", 0.7352, 0, 0.5], ["Si", "1a", 0, 0, 0], ["Si", "2d", "1/3", "2/3", 0.5]], "relaxed_in": "r²SCAN+D3", "starting_structure": "a measured one from the Crystallography Open Database", "before_relaxation": {"space_group": "P-62m", "cell": {"a": 6.496, "c": 3.433}, "sites": [["Pd", "3f", 0.3938, 0, 0], ["Pd", "3g", 0.7364, 0, 0.5], ["Si", "1a", 0, 0, 0], ["Si", "2d", "1/3", "2/3", 0.5]]}}, "values": {"volume_Å3_per_atom": 13.87, "density_g_per_cm3": 9.62, "formation_energy_eV_per_atom": -0.713, "band_gap_eV": 0.0, "magnetic_order": "none"}, "measured": ["Measured at an unlisted temperature: a = 6.496 Å and c = 3.433 Å (Acta Chemica Scandinavica 20, 2381, 1966; COD 9017376). The relaxed volume is 0.5% smaller. In the measured cell, the relaxed fractional coordinates put every atom within 0.01 Å of its measured place."], "notes_on_the_results": {"notes": ["Relaxed Pd₂Si: space group P-62m, 9 atoms in the primitive cell, 13.87 Å³ per atom, 9.62 g/cm³", "Neighbours: Pd1 has 5 Si (1 at 2.54 and 4 at 2.63 Å) and 6 Pd (2 at 2.80 and 4 at 2.83 Å). Pd2 has 4 Si (2 at 2.40 and 2 at 2.43 Å) and 8 Pd (2 at 2.80, 4 at 2.83 and 2 at 2.96 Å) [distorted cuboctahedron]. Si1 has 9 Pd (6 at 2.43 and 3 at 2.54 Å) [tricapped trigonal prism]. Si2 has 9 Pd (3 at 2.40 and 6 at 2.63 Å). The shortest Si–Si distance is 3.47 Å.", "Formation energy: −0.713 eV per atom, from fcc Pd (space group Fm-3m, ferromagnetic in r²SCAN+D3, unlike the real metal; the moments lower it by about 10 meV per atom) and Si (space group Fd-3m).", "Magnetism: no moments. No lower state came from starting with parallel spins.", "Band gap (r²SCAN+D3): none, so it is a metal. Its electrons could fill whole bands, but these overlap the next by at least 1.82 eV. The density of states at the Fermi level, averaged over about 0.1 eV, is 0.19 per eV per atom."]}, "run_times": {"this_calculation": ["r²SCAN+D3 single point, 5 runs (9 atoms): from 13 s (360 k-points, light settings) to 76 s (360 k-points, spin-polarised, light settings) on 4 vCPUs, summing to 3.0 min.", "r²SCAN+D3 relaxation (9 atoms, 396 k-points, 5 steps): 56 s on 4 vCPUs (AMD EPYC).", "r²SCAN+D3 relaxation (9 atoms, 896 k-points, 6 steps): 38 s on 16 vCPUs (AMD EPYC).", "r²SCAN+D3 single point with band energies (9 atoms, 396 k-points, bands at 158 k-points): 39 s on 4 vCPUs (Intel Xeon).", "s-dftd3, D3 dispersion energies at several volumes (9 atoms): 1 s on 4 vCPUs (AMD EPYC).", "Together these used 29 vCPU-minutes."]}}